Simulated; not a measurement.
{"formula": "Bi2CuUS6", "space_group": "R3", "property": "electric field gradients and quadrupole couplings", "method": {"name": "r²SCAN+rVV10", "program": "dft", "known_error": "In our tests on 74 crystals, none a known magnet or with a U, 83 quadrupole couplings lay typically 10% from the measured ones, but small ones can be far off, and in four salts with nearly degenerate d orbitals Fe's Mössbauer splittings were mostly 1.6 to 3 times too large."}, "notes": ["The gradients are for atoms at rest. Vzz is the tensor's principal value of largest size. A coupling is the size of eQVzz/h, for the isotope's tabulated quadrupole moment Q (Stone, IAEA, INDC(NDS)-0833, 2021, and for Bi arXiv:2503.19488). A site's number counts its element's sites in the structure's order. The gradients are calculated with harder PAW data than usual, which can change the gradients at elements other than Bi by about a tenth.", "Spin–orbit coupling is left out, which can move the gradients at and beside Bi and U. In our tests it moved some heavy elements' by next to nothing, and Bi's in Bi₂Se₃ by over half.", "The gradients are those of the magnetic state, whose order, uneven filling of the orbitals or slight distortion can give a site a gradient or an asymmetry that the structure's symmetry forbids. Where it makes a site's atoms differ, the largest is given. An NQR line leaves out the hyperfine field of that order, which would split it.", "The remaining notes are on the crystal's structure and ground state.", "A partly filled 5f shell has several states in r²SCAN, and a calculation can end in one that is up to 0.1 eV per atom above the lowest, with another gap and another ranking of the magnetic orders.", "The ground state's moments on uranium are the spins alone, without the orbital moments that spin–orbit coupling brings. The real moments on uranium, and their order, may be quite different, or they may vanish.", "r²SCAN puts the filled 5f levels of uranium too high and the empty ones too low, so the real gap may be much wider than r²SCAN's.", "The ground state's two gaps alone don't show whether spin–orbit coupling has inverted the bands.", "With spin–orbit coupling a gap in r²SCAN+rVV10 is usually too narrow, unless the bands are inverted, so it needn't be nearer the real one than the gap without.", "r²SCAN+rVV10 can choose the wrong magnetic order, or give one to a crystal that really has none."], "caution": "Some of these results are doubtful; see the notes after them.", "values": {"sites": {"Bi1": {"Vzz_1e21_V_per_m2": 0.55, "asymmetry": 0.0, "Vzz_axis": "along c", "isotope": "209Bi", "quadrupole_coupling_size_MHz": 5.56, "highest_NQR_line_MHz": 0.927}, "Bi2": {"Vzz_1e21_V_per_m2": -7.96, "asymmetry": 0.0, "Vzz_axis": "along c", "isotope": "209Bi", "quadrupole_coupling_size_MHz": 81.2, "highest_NQR_line_MHz": 13.5}, "Cu": {"Vzz_1e21_V_per_m2": 7.65, "asymmetry": 0.0, "isotope": "63Cu", "quadrupole_coupling_size_MHz": 40.7, "highest_NQR_line_MHz": 20.4}, "U": {"Vzz_1e21_V_per_m2": null}, "S1": {"Vzz_1e21_V_per_m2": 5.63, "asymmetry": 0.93, "isotope": "33S", "quadrupole_coupling_size_MHz": 9.44, "highest_NQR_line_MHz": 5.35}, "S2": {"Vzz_1e21_V_per_m2": 7.45, "asymmetry": 0.74, "isotope": "33S", "quadrupole_coupling_size_MHz": 12.5, "highest_NQR_line_MHz": 6.8}}}, "structure": {"cell": {"a": 6.829, "c": 18.456}, "sites": [["Bi", "3a", 0, 0, 0], ["Bi", "3a", 0, 0, 0.4854], ["Cu", "3a", 0, 0, 0.2335], ["U", "3a", 0, 0, 0.8045], ["S", "9b", 0.0122, 0.3774, 0.5601], ["S", "9b", 0.039, 0.707, 0.3932]], "relaxed_in": "r²SCAN+rVV10", "starting_structure": "a calculated one from the Alexandria database"}, "ground_state": {"method": "r²SCAN+rVV10", "program": "dft", "energy_above_hull_meV_per_atom": 83, "magnetic_order": "ferromagnetic", "kind_of_order_is_decided_in_this_method": false}, "notes_on_the_results": {"notes": ["In 10²¹ V/m², Vzz comes out as +0.7 (asymmetry 0.00) at U. That isn't given as a value, since the f shell may be partly filled, and this calculation can't be relied on for which of its orbitals are filled.", "By Löwdin's projections, Bi1's p orbital along the axis of Vzz holds 0.69 electrons, and the two across it 0.70 each on average; Bi2's p orbital along the axis of Vzz holds 0.73 electrons, and the two across it 0.70 each on average. These counts move charge from anions to cations, so they compare only between sites with like neighbours, and to about 0.03 electron. In our tests an imbalance of under 0.2 electron followed the gradient poorly.", "Where the asymmetry is near 1, Vzz's sign and axis say little.", "The remaining notes are on the crystal's structure and ground state.", "The magnetic order is undecided, since the lowest states are too close to rank with confidence.", "The gap depends on the order: in r²SCAN+rVV10 and on the same k-points, another state, with opposed spins and no net moment, has a gap that is 0.09 eV wider."]}, "run_times": {"this_property": ["r²SCAN+rVV10 single point with electric field gradients (10 atoms, 196 k-points, spin-polarised, 800 eV cutoff): 4.2 min on 16 vCPUs (Intel Xeon).", "r²SCAN+rVV10 single point (10 atoms, 196 k-points, spin-polarised): 55 s on 16 vCPUs (Intel Xeon).", "Together these used 83 vCPU-minutes."]}}